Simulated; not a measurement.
{"formula": "Sr3Co2TaO9", "space_group": "C2", "property": "infrared spectrum", "method": {"name": "r²SCAN+U (U = 2.3 eV on Co), from the harmonic vibrations at Γ and the Born charges, with those charges from Berry phases, and with the electronic permittivity in HSE06", "program": "dft", "known_error": "In our tests of r²SCAN on 200 measured infrared and Raman lines of 41 crystals, half of the frequencies were within 1.6% and nine in ten within 7%, soft ones worst, but no intensity was compared with a measurement; none of those tests was on a magnet."}, "notes": ["In our tests HSE06's electronic permittivity was 5% below the measured one in MnO, and 7 to 25% below PBEsol+U's in four oxides.", "By symmetry, the optical modes are 20A + 22B, seen in both Raman and infrared spectra.", "Only a few kinds of bond are examined in naming a mode's motion, so it may also stretch others.", "The lines are at their harmonic, transverse frequencies. Stability away from Γ wasn't calculated. Intensities are areas, averaged over directions and for a mole of the formula as it's written. A relative one has the largest as 100. Brackets give the direction of the field that is absorbed. Only the main shares of the kinetic energy are given.", "The values leave out spin–orbit coupling.", "The remaining notes are on the crystal's structure and ground state.", "In our tests on oxides, the gap in r²SCAN with a U missed measured ones by 0.5 eV on average, and was about as often too wide as too narrow.", "r²SCAN+U can choose the wrong magnetic order, or give one to a crystal that really has none.", "With a U, an order of the d orbitals can distort a crystal far more than it really does."], "caution": "Some of these results are doubtful; see the notes after them.", "structure": {"cell": {"a": 9.61, "b": 5.558, "c": 6.805, "beta": 90.55}, "sites": [["Sr", "2a", 0, 0, 0], ["Sr", "4c", 0.1655, 0.5024, 0.3239], ["Co", "4c", 0.1665, 0.5038, 0.8384], ["Ta", "2b", 0, 0.0072, 0.5], ["O", "2a", 0, 0.4853, 0], ["O", "4c", 0.082, 0.7702, 0.6728], ["O", "4c", 0.0845, 0.2717, 0.6658], ["O", "4c", 0.1673, 0.0115, 0.3359], ["O", "4c", 0.2496, 0.2043, 0.9936]], "relaxed_in": "r²SCAN+U (U = 2.3 eV on Co)", "starting_structure": "a calculated one from the Alexandria database"}, "values": {"infrared_active_lines": 42, "strongest_line_cm-1": 296, "its_intensity_km_per_mol": 3582, "total_intensity_km_per_mol": 30662, "highest_polar_longitudinal_frequency_cm-1": 850, "lines": [{"frequency_cm-1": 88, "symmetry": "B (⊥ b)", "relative_intensity": 2, "raman_active": true, "kinetic_energy": "O 53%, Sr 37%"}, {"frequency_cm-1": 91, "symmetry": "A (∥ b)", "relative_intensity": 0, "raman_active": true, "kinetic_energy": "Sr 60%, O 33%"}, {"frequency_cm-1": 97, "symmetry": "B (⊥ b)", "relative_intensity": 8, "raman_active": true, "kinetic_energy": "O 85%"}, {"frequency_cm-1": 105, "symmetry": "B (⊥ b)", "relative_intensity": 5, "raman_active": true, "kinetic_energy": "O 45%, Sr 39%, Ta 15%"}, {"frequency_cm-1": 109, "symmetry": "A (∥ b)", "relative_intensity": 8, "raman_active": true, "kinetic_energy": "O 49%, Sr 46%"}, {"frequency_cm-1": 114, "symmetry": "A (∥ b)", "relative_intensity": 0, "raman_active": true, "kinetic_energy": "Sr 71%, O 19%"}, {"frequency_cm-1": 119, "symmetry": "B (⊥ b)", "relative_intensity": 0, "raman_active": true, "kinetic_energy": "Sr 58%, O 37%"}, {"frequency_cm-1": 121, "symmetry": "A (∥ b)", "relative_intensity": 4, "raman_active": true, "kinetic_energy": "O 53%, Sr 38%"}, {"frequency_cm-1": 127, "symmetry": "B (⊥ b)", "relative_intensity": 6, "raman_active": true, "kinetic_energy": "Sr 77%"}, {"frequency_cm-1": 130, "symmetry": "B (⊥ b)", "relative_intensity": 11, "raman_active": true, "kinetic_energy": "Sr 75%, O 22%"}, {"frequency_cm-1": 131, "symmetry": "A (∥ b)", "relative_intensity": 3, "raman_active": true, "kinetic_energy": "O 53%, Sr 44%"}, {"frequency_cm-1": 133, "symmetry": "A (∥ b)", "relative_intensity": 0, "raman_active": true, "kinetic_energy": "Sr 58%, O 37%"}, {"frequency_cm-1": 141, "symmetry": "B (⊥ b)", "relative_intensity": 20, "raman_active": true, "kinetic_energy": "Sr 56%, O 31%"}, {"frequency_cm-1": 157, "symmetry": "B (⊥ b)", "relative_intensity": 2, "raman_active": true, "kinetic_energy": "Sr 48%, O 37%"}, {"frequency_cm-1": 157, "symmetry": "A (∥ b)", "relative_intensity": 3, "raman_active": true, "kinetic_energy": "O 56%, Sr 30%"}, {"frequency_cm-1": 202, "symmetry": "B (⊥ b)", "relative_intensity": 56, "raman_active": true, "kinetic_energy": "Co 48%, O 46%"}, {"frequency_cm-1": 213, "symmetry": "A (∥ b)", "relative_intensity": 45, "raman_active": true, "kinetic_energy": "O 69%, Co 26%"}, {"frequency_cm-1": 243, "symmetry": "A (∥ b)", "relative_intensity": 20, "raman_active": true, "kinetic_energy": "O 84%"}, {"frequency_cm-1": 244, "symmetry": "B (⊥ b)", "relative_intensity": 28, "raman_active": true, "kinetic_energy": "O 44%, Ta 39%"}, {"frequency_cm-1": 250, "symmetry": "B (⊥ b)", "relative_intensity": 32, "raman_active": true, "kinetic_energy": "Ta 44%, O 40%"}, {"frequency_cm-1": 254, "symmetry": "A (∥ b)", "relative_intensity": 2, "raman_active": true, "kinetic_energy": "Co 45%, Ta 29%, O 22%"}, {"frequency_cm-1": 261, "symmetry": "B (⊥ b)", "relative_intensity": 14, "raman_active": true, "kinetic_energy": "O 76%, Co 23%"}, {"frequency_cm-1": 267, "symmetry": "B (⊥ b)", "relative_intensity": 39, "raman_active": true, "kinetic_energy": "Co 60%, O 34%"}, {"frequency_cm-1": 268, "symmetry": "A (∥ b)", "relative_intensity": 7, "raman_active": true, "kinetic_energy": "O 87%"}, {"frequency_cm-1": 281, "symmetry": "A (∥ b)", "relative_intensity": 2, "raman_active": true, "kinetic_energy": "Co 86%"}, {"frequency_cm-1": 294, "symmetry": "A (∥ b)", "relative_intensity": 14, "raman_active": true, "kinetic_energy": "Co 55%, O 40%"}, {"frequency_cm-1": 296, "symmetry": "B (⊥ b)", "relative_intensity": 100, "raman_active": true, "kinetic_energy": "O 48%, Co 48%"}, {"frequency_cm-1": 342, "symmetry": "B (⊥ b)", "relative_intensity": 79, "raman_active": true, "kinetic_energy": "O 83%", "motion": "stretches Co–O"}, {"frequency_cm-1": 357, "symmetry": "A (∥ b)", "relative_intensity": 0, "raman_active": true, "kinetic_energy": "O 95%"}, {"frequency_cm-1": 371, "symmetry": "B (⊥ b)", "relative_intensity": 28, "raman_active": true, "kinetic_energy": "O 94%"}, {"frequency_cm-1": 400, "symmetry": "A (∥ b)", "relative_intensity": 0, "raman_active": true, "kinetic_energy": "O 99%"}, {"frequency_cm-1": 403, "symmetry": "B (⊥ b)", "relative_intensity": 13, "raman_active": true, "kinetic_energy": "O 98%"}, {"frequency_cm-1": 417, "symmetry": "B (⊥ b)", "relative_intensity": 0, "raman_active": true, "kinetic_energy": "O 97%"}, {"frequency_cm-1": 435, "symmetry": "A (∥ b)", "relative_intensity": 0, "raman_active": true, "kinetic_energy": "O 96%"}, {"frequency_cm-1": 527, "symmetry": "A (∥ b)", "relative_intensity": 7, "raman_active": true, "kinetic_energy": "O 92%", "motion": "stretches Co–O"}, {"frequency_cm-1": 536, "symmetry": "B (⊥ b)", "relative_intensity": 47, "raman_active": true, "kinetic_energy": "O 100%", "motion": "stretches Co–O"}, {"frequency_cm-1": 579, "symmetry": "B (⊥ b)", "relative_intensity": 84, "raman_active": true, "kinetic_energy": "O 98%", "motion": "stretches Co–O"}, {"frequency_cm-1": 611, "symmetry": "A (∥ b)", "relative_intensity": 57, "raman_active": true, "kinetic_energy": "O 86%", "motion": "stretches Co–O"}, {"frequency_cm-1": 618, "symmetry": "B (⊥ b)", "relative_intensity": 66, "raman_active": true, "kinetic_energy": "O 87%", "motion": "stretches Co–O"}, {"frequency_cm-1": 629, "symmetry": "A (∥ b)", "relative_intensity": 7, "raman_active": true, "kinetic_energy": "O 99%", "motion": "stretches Co–O"}, {"frequency_cm-1": 670, "symmetry": "B (⊥ b)", "relative_intensity": 34, "raman_active": true, "kinetic_energy": "O 95%", "motion": "stretches Co–O"}, {"frequency_cm-1": 848, "symmetry": "A (∥ b)", "relative_intensity": 0, "raman_active": true, "kinetic_energy": "O 99%", "motion": "stretches Co–O"}]}, "ground_state": {"method": "r²SCAN+U", "program": "dft", "energy_above_hull_meV_per_atom": 34, "magnetic_order": "antiferromagnetic"}, "notes_on_the_results": {"notes": ["The second strongest line, at 579 cm⁻¹, is 84% as strong as the strongest, so a small error could make them change places.", "The Born charges, as means over directions and each element's atoms, are 2.54 for Sr, 4.03 for Co, 9.10 for Ta and −2.75 for O. A line's dipole needn't follow from the mean Born charges, since their principal values run from 2.39 to 4.90 for Co, from 7.50 to 11.81 for Ta and from −9.12 to 4.63 for O.", "The remaining notes are on the crystal's structure and ground state.", "The crystal's relaxation began in space group P-3m1 with 15 atoms in the primitive cell, and didn't keep that symmetry."]}, "run_times": {"this_property": ["r²SCAN+U finite-difference Γ-point phonons with their ground state (30 atoms, 120 k-points, spin-polarised): 36 min on 16 vCPUs (AMD EPYC).", "r²SCAN+U single point with Berry-phase polarisation, 46 runs (30 atoms, 168 k-points, spin-polarised): 83 s to 5.6 min each on 16 vCPUs, summing to 2.4 h.", "HSE06 single point (30 atoms, 24 k-points, spin-polarised): 11 min on 16 vCPUs (Intel Xeon).", "HSE06 DFPT permittivity and Born charges with their ground state (30 atoms, 24 k-points, further k-points of its own for the field's response, spin-polarised): 2.1 h on 32 vCPUs (Intel Xeon).", "Together these used 119 vCPU-hours."]}}